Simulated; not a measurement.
{"formula": "Ba5Si2Sb", "space_group": "I4/mcm", "property": "electric field gradients and quadrupole couplings", "method": {"name": "r²SCAN", "program": "dft", "known_error": "In our tests on 74 crystals, none a known magnet or with a U, 83 quadrupole couplings lay typically 10% from the measured ones, but small ones can be far off, and in four salts with nearly degenerate d orbitals Fe's Mössbauer splittings were mostly 1.6 to 3 times too large."}, "notes": ["The gradients are for atoms at rest. Vzz is the tensor's principal value of largest size. A coupling is the size of eQVzz/h, for the isotope's tabulated quadrupole moment Q (Stone, IAEA, INDC(NDS)-0833, 2021). A site's number counts its element's sites in the structure's order.", "Spin–orbit coupling is left out, which can move the gradients at and beside Sb. In our tests it moved some heavy elements' by next to nothing, and Bi's in Bi₂Se₃ by over half.", "The gradients are those of the magnetic state, whose order, uneven filling of the orbitals or slight distortion can give a site a gradient or an asymmetry that the structure's symmetry forbids. Where it makes a site's atoms differ, the largest is given. An NQR line leaves out the hyperfine field of that order, which would split it.", "The remaining notes are on the crystal's structure and ground state.", "r²SCAN can give a metal moments that are too large, or that the real one lacks, and can choose the wrong order."], "caution": "The crystal's structure or ground state is in some doubt; see the notes after the results.", "structure": {"cell": {"a": 8.759, "c": 16.267}, "sites": [["Ba", "4c", 0, 0, 0], ["Ba", "16l", 0.1748, 0.6748, 0.1406], ["Si", "8h", 0.3979, 0.8979, 0], ["Sb", "4a", 0, 0, 0.25]], "relaxed_in": "r²SCAN", "starting_structure": "a calculated one from the Alexandria database"}, "values": {"sites": {"Ba1": {"Vzz_1e21_V_per_m2": 13.4, "asymmetry": 0.0, "isotope": "137Ba", "quadrupole_coupling_size_MHz": 76.5, "highest_NQR_line_MHz": 38.3}, "Ba2": {"Vzz_1e21_V_per_m2": 4.92, "asymmetry": 0.46, "isotope": "137Ba", "quadrupole_coupling_size_MHz": 28.1, "highest_NQR_line_MHz": 14.5}, "Si": {"Vzz_1e21_V_per_m2": 3.43, "asymmetry": 0.11}, "Sb": {"Vzz_1e21_V_per_m2": 7.5, "asymmetry": 0.0, "Vzz_axis": "along c", "isotope": "121Sb", "quadrupole_coupling_size_MHz": 98.5, "highest_NQR_line_MHz": 29.6}}}, "ground_state": {"method": "r²SCAN", "program": "dft", "energy_above_hull_meV_per_atom": 0, "magnetic_order": "ferromagnetic", "kind_of_order_is_decided_in_this_method": false}, "notes_on_the_results": {"notes": ["By Löwdin's projections, Sb's p orbital along the axis of Vzz holds 1.29 electrons, and the two across it 1.34 each on average. These counts move charge from anions to cations, so they compare only between sites with like neighbours, and to about 0.03 electron. In our tests an imbalance of under 0.2 electron followed the gradient poorly.", "The remaining notes are on the crystal's structure and ground state.", "The magnetic order is undecided, since a rougher run with opposed spins, which are slight within the atomic spheres, ended near or below parallel spins and wasn't followed up."]}, "run_times": {"this_property": ["r²SCAN single point with electric field gradients (16 atoms, 75 k-points, spin-polarised): 23 s on 16 vCPUs (AMD EPYC).", "r²SCAN single point (16 atoms, 75 k-points, spin-polarised): 27 s on 16 vCPUs (AMD EPYC).", "Together these used 13 vCPU-minutes."]}}